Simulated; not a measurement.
{"formula": "YIn3Te4", "space_group": "R-3m", "property": "plasma frequency and Fermi velocity", "method": {"name": "r²SCAN+rVV10", "program": "The DFT code and BoltzTraP2 26.3.1", "known_error": "In our tests on 28 metals, its plasma frequencies missed the measured ones by 13% in the median and were mostly too high, most of all in the magnets Fe and FeSn, at 1.7 and 2.6 times the measured."}, "notes": ["BoltzTraP2 interpolated the bands from 625 irreducible k-points. The sums over the Fermi surface are at 300 K, without spin–orbit coupling. The plasma frequency is Drude's, unscreened. All electrons are taken to have one mean free path λ, which isn't calculated. Correlations that make electrons heavier are left out."], "values": {"plasma_frequency_eV": 1.74, "rms_fermi_velocity_1e5_m_per_s": 4.36, "resistivity_times_mean_free_path_1e-16_ohm_m2": 74.6, "lowest_plasma_frequency_eV": 1.0, "highest_plasma_frequency_eV": 2.01, "resistivity_times_mean_free_path_along_best_axis_1e-16_ohm_m2": 57.7, "resistivity_times_mean_free_path_along_worst_axis_1e-16_ohm_m2": 179}, "structure": {"cell": {"a": 4.364, "c": 46.034}, "sites": [["Y", "3a", 0, 0, 0], ["In", "3b", 0, 0, 0.5], ["In", "6c", 0, 0, 0.2467], ["Te", "6c", 0, 0, 0.1292], ["Te", "6c", 0, 0, 0.3721]], "relaxed_in": "r²SCAN+rVV10", "starting_structure": "a calculated one from the Alexandria database"}, "ground_state": {"method": "r²SCAN+rVV10", "program": "dft", "energy_above_hull_meV_per_atom": 62, "magnetic_order": "none"}, "notes_on_the_results": {"notes": ["The plasma frequency is 2.01 eV in the ab plane and 1.00 along c, with a root mean square of 1.74. On their own k-mesh, these sums have 0.19 states per eV and atom at the Fermi level.", "The resistivity times λ is 57.7 × 10⁻¹⁶ Ω m² in the ab plane and 179 along c, with a harmonic mean of 74.6."]}, "run_times": {"this_property": ["r²SCAN+rVV10 single point with band energies (8 atoms, 196 k-points, bands at 33 k-points): 14 s on 4 vCPUs (AMD EPYC).", "r²SCAN+rVV10 single point with band energies, 6 runs (8 atoms, 196 k-points): from 9 s (bands at 111 k-points) to 26 s (bands at 625 k-points) on 16 vCPUs (AMD EPYC), summing to 1.7 min.", "BoltzTraP2, band interpolation and Boltzmann transport, 4 runs (8 atoms, 3 bands): from 3 s (33 irreducible k-points) to 3 s (625 irreducible k-points) on 4 vCPUs (AMD EPYC), summing to 12 s.", "Together these used 29 vCPU-minutes."]}}